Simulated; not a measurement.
{"material": "amorphous SiO₂/largely crystalline HfO₂ with an oxide layer of 75% Lu and 25% Zr", "family": "dipole layers between amorphous silica and largely crystalline hafnia", "design": {"dopant": "Lu", "codopant": "Zr", "share": 25}, "added_cations_1e14_per_cm2": {"Lu": 5.44, "Zr": 1.81}, "method": "Learned potentials made this structure. NEP89 quenched the two films, and PET-MAD relaxed them, and then, with every mass set to 25 u, melted the middle of the stack at 5000 K, held it at 3200 K for 4.5 ps, cooled it to 1400 K in 9 ps and then to 100 K, and relaxed it. r²SCAN at 500 eV (PAW, Γ point, dipole correction) then relaxed it for up to 12 steps, towards 0.12 eV/Å. Atoms tagged 0 stayed where the potentials put them, and those tagged 2 moved as one body. The undoped stacks' and crystalline oxides' values were calculated beforehand in the DFT code, with the same PAW files. A threshold shift is the vacuum step of a blank, which is the same stack with a layer of HfO₂, less this stack's.", "check_against_measurements": "This method missed its check: for six elements, differences between mean shifts were 0.32 V off, where 0.25 was allowed and predicting no change gives 0.44. That supports a large change's direction, and not its size. The other quantities are unchecked. No measured shift was compared for Lu. No measured shift was compared for Zr.", "limits": "There is no silicon channel, gate metal or fixed charge, and the layer was put at the interface by hand. The potentials have no explicit long-range electrostatics. PET-MAD's energies favour large dipoles more than r²SCAN's do, so it probably exaggerates differences between layers. The slab's free faces can set its gap. The melt's height is fixed by an assumed volume for each oxide, which the added thickness mostly repeats.", "note": "This is one small glass. Its step scatters from glass to glass by 0.6 to 1.2 V, depending on the layer, so only the mean of many is a prediction. A state's shares are as the DFT code divides it among the atoms, and another division would give other shares.", "zero_of_the_shifts": "The blank only adds HfO₂ to HfO₂, which should shift nothing, yet its vacuum step lies 0.26 ± 0.05 V from that of the stack with no layer, for an unknown cause. So the zero of these shifts is unsure by about that much, and those from the blank were mostly more negative than the measured ones. This layer's mean shift is negative from the blank and positive from the stack with no layer, so the calculation doesn't show which way it moves a threshold.", "threshold_shift_of_all_cells_V": {"mean": -0.255, "standard_error": 0.071, "cells": 127, "mean_from_the_stack_with_no_layer": 0.009}, "r2SCAN": {"vacuum_step_hafnia_less_silica_eV": -1.07, "slab_gap_eV": 4.22, "highest_filled_state_shares": {"O": 0.93, "Si": 0.02, "Hf": 0.02, "Lu": 0.03, "Zr": 0.0}, "lowest_empty_state_shares": {"O": 0.39, "Si": 0.0, "Hf": 0.54, "Lu": 0.01, "Zr": 0.06}, "threshold_shift_V": -0.752, "largest_force_left_eV_per_angstrom": 0.064, "dopants": {"Lu": {"effective_coordination_number": 5.37, "oxygen_bond_angstrom": 2.233, "share_of_its_oxygens_on_Si": 0.46, "share_of_its_oxygens_on_Hf": 0.54}, "Zr": {"effective_coordination_number": 5.27, "oxygen_bond_angstrom": 2.067, "share_of_its_oxygens_on_Si": 0.27, "share_of_its_oxygens_on_Hf": 0.55}}, "Si_O_Si_bridges": 42, "oxygens_on_one_Si": 12, "O_O_bonds": 0}, "structure_from_the_learned_potentials": {"cell_angstrom": [10.5, 10.5, 29.0], "elements": "O O Si O O O O O O Si Si Si Si O O Si O Si O O O Si Si O O Si O O Si O O O O Si O Si Si O O Si O O O O O O O O Si O O O Si O O O O Si Si Si Si O Si Si O O O O O Si O O Hf O O Hf O Hf Hf O O O Hf Hf O O Hf O Hf O Hf O O O Hf O Hf O O O O O Hf O O O O O O O O O O O O O O O O Hf O O Hf Hf O O O Hf O O Hf Hf O O O Hf O O Hf Hf O Hf Hf Hf Lu O O O O O Zr Lu O O O O O Lu Lu Zr O Lu Lu O O", "tags": "110010010100100011101110111010101001111001101001011001010110000100111010212121212121211122222212111112212222111211112111111211222211222212212122111111111111111111111", "positions_angstrom": [[2.584, 7.746, 12.015], [4.228, 8.526, 9.946], [0.344, 5.976, 6.243], [9.718, 9.804, 5.432], [3.022, 2.034, 8.68], [4.152, 6.838, 7.93], [7.251, 0.693, 5.316], [9.078, 3.687, 10.945], [0.529, 8.757, 7.55], [8.494, 10.129, 10.674], [0.458, 9.596, 8.922], [3.5, 6.407, 6.503], [5.516, 5.365, 13.465], [6.832, 5.11, 6.793], [0.654, 3.058, 7.975], [5.507, 4.121, 6.661], [7.134, 10.333, 9.766], [4.457, 6.855, 15.744], [8.15, 5.544, 9.273], [6.113, 8.684, 7.936], [1.195, 2.648, 10.402], [4.002, 3.243, 9.273], [9.258, 5.221, 10.447], [4.323, 5.068, 6.046], [0.272, 7.769, 16.493], [2.46, 0.258, 13.126], [5.721, 2.694, 15.55], [5.189, 3.599, 8.169], [1.404, 1.987, 8.888], [5.562, 2.706, 5.789], [5.718, 3.86, 12.979], [8.28, 10.356, 7.519], [9.13, 2.518, 13.259], [6.818, 10.139, 8.202], [4.544, 0.043, 5.4], [3.191, 6.904, 13.26], [1.472, 4.342, 10.399], [3.234, 10.179, 11.808], [9.194, 1.08, 11.04], [5.759, 1.071, 5.953], [3.595, 9.379, 7.55], [1.681, 9.129, 9.896], [4.6, 2.814, 10.714], [9.48, 6.137, 7.173], [1.318, 4.561, 11.99], [8.721, 3.647, 7.523], [3.735, 7.748, 5.541], [9.605, 9.342, 9.763], [0.486, 8.895, 5.916], [5.484, 7.599, 16.791], [9.297, 6.124, 11.812], [1.92, 6.02, 6.721], [4.563, 8.34, 8.354], [6.98, 2.253, 11.44], [1.916, 9.595, 5.471], [2.905, 4.458, 9.626], [0.292, 7.362, 5.347], [2.936, 8.886, 10.878], [5.525, 2.559, 12.036], [8.717, 0.44, 6.048], [3.476, 9.358, 5.922], [0.119, 4.393, 5.764], [10.071, 3.192, 6.758], [8.526, 2.389, 11.742], [9.642, 1.796, 6.046], [0.574, 0.648, 8.546], [4.068, 7.713, 14.404], [0.854, 0.107, 12.988], [5.168, 1.358, 13.02], [8.234, 5.179, 7.66], [8.088, 9.34, 11.982], [5.866, 0.78, 7.549], [6.582, 5.86, 22.158], [6.482, 5.749, 20.03], [4.834, 6.974, 21.866], [5.06, 6.895, 18.861], [6.581, 4.487, 23.63], [4.559, 4.02, 19.664], [1.335, 3.196, 23.258], [0.582, 3.258, 16.982], [3.084, 4.488, 23.628], [6.344, 8.451, 19.296], [8.334, 8.447, 23.253], [8.084, 1.604, 18.944], [1.336, 9.702, 21.671], [5.223, 0.067, 17.673], [8.352, 5.122, 19.4], [6.637, 0.558, 20.061], [3.082, 5.86, 22.155], [3.083, 9.737, 23.63], [10.083, 0.614, 22.154], [10.083, 4.49, 23.63], [3.084, 2.046, 23.684], [6.584, 7.296, 23.682], [1.2, 10.339, 19.517], [1.335, 4.451, 21.674], [6.568, 9.422, 16.714], [10.165, 5.531, 20.056], [3.623, 5.833, 19.933], [0.096, 0.935, 15.589], [2.825, 3.32, 19.342], [8.332, 4.452, 21.675], [8.334, 3.196, 23.257], [3.17, 6.523, 16.652], [10.084, 2.048, 23.682], [3.082, 7.296, 23.68], [4.834, 1.725, 21.867], [10.084, 7.299, 23.681], [0.14, 8.562, 19.376], [9.342, 5.373, 15.034], [8.019, 5.003, 17.321], [8.332, 9.701, 21.67], [1.712, 9.959, 17.58], [8.148, 10.103, 17.978], [2.804, 10.176, 14.635], [3.66, 8.332, 19.012], [8.333, 6.976, 21.866], [3.073, 2.419, 16.089], [8.576, 7.133, 18.513], [1.549, 1.395, 16.867], [5.047, 4.948, 17.91], [3.116, 0.388, 20.064], [4.561, 1.26, 14.883], [6.583, 0.611, 22.157], [9.682, 0.386, 19.994], [0.98, 1.687, 18.784], [10.083, 9.74, 23.623], [1.334, 8.447, 23.254], [4.833, 9.698, 21.672], [1.335, 1.728, 21.867], [8.624, 8.946, 19.55], [0.855, 3.844, 19.156], [4.834, 4.449, 21.672], [6.584, 2.046, 23.683], [6.584, 9.738, 23.628], [4.834, 8.444, 23.256], [5.915, 10.31, 15.163], [8.333, 1.727, 21.866], [3.083, 0.611, 22.158], [9.044, 6.798, 16.491], [1.333, 6.976, 21.865], [4.867, 9.978, 19.497], [10.082, 5.862, 22.158], [4.834, 3.195, 23.256], [0.648, 9.389, 14.937], [6.43, 3.031, 18.996], [6.739, 6.323, 13.258], [5.097, 5.443, 15.118], [0.269, 5.221, 9.747], [0.776, 3.829, 14.41], [6.46, 3.687, 17.02], [2.137, 4.509, 16.042], [2.748, 1.847, 13.316], [9.269, 3.25, 19.296], [8.029, 2.242, 17.023], [10.237, 7.72, 13.824], [7.952, 8.159, 15.577], [0.84, 2.468, 12.727], [8.167, 7.789, 13.262], [0.141, 5.73, 13.467], [2.026, 6.19, 14.145], [9.528, 2.948, 15.484], [1.68, 7.468, 18.094], [4.19, 5.818, 12.633], [1.262, 5.374, 17.939]]}, "structure_after_r2SCAN": {"cell_angstrom": [10.5, 10.5, 29.0], "elements": "O O Si O O O O O O Si Si Si Si O O Si O Si O O O Si Si O O Si O O Si O O O O Si O Si Si O O Si O O O O O O O O Si O O O Si O O O O Si Si Si Si O Si Si O O O O O Si O O Hf O O Hf O Hf Hf O O O Hf Hf O O Hf O Hf O Hf O O O Hf O Hf O O O O O Hf O O O O O O O O O O O O O O O O Hf O O Hf Hf O O O Hf O O Hf Hf O O O Hf O O Hf Hf O Hf Hf Hf Lu O O O O O Zr Lu O O O O O Lu Lu Zr O Lu Lu O O", "tags": "110010010100100011101110111010101001111001101001011001010110000100111010212121212121211122222212111112212222111211112111111211222211222212212122111111111111111111111", "positions_angstrom": [[2.499, 7.655, 11.846], [4.256, 8.506, 9.936], [0.344, 5.976, 6.243], [9.718, 9.804, 5.432], [3.029, 2.006, 8.582], [4.152, 6.838, 7.93], [7.251, 0.693, 5.316], [9.151, 3.725, 10.812], [0.529, 8.757, 7.55], [8.522, 10.168, 10.623], [0.458, 9.596, 8.922], [3.5, 6.407, 6.503], [5.549, 5.378, 13.191], [6.832, 5.11, 6.793], [0.654, 3.058, 7.975], [5.507, 4.121, 6.661], [7.13, 10.318, 9.762], [4.468, 6.85, 15.46], [8.131, 5.584, 9.245], [6.113, 8.684, 7.936], [1.245, 2.662, 10.335], [3.981, 3.221, 9.2], [9.306, 5.259, 10.337], [4.323, 5.068, 6.046], [0.264, 7.654, 16.283], [2.438, 0.211, 13.016], [5.721, 2.665, 15.232], [5.189, 3.599, 8.169], [1.423, 1.97, 8.843], [5.562, 2.706, 5.789], [5.811, 3.874, 12.761], [8.28, 10.356, 7.519], [9.11, 2.538, 13.078], [6.818, 10.139, 8.202], [4.544, 0.043, 5.4], [3.208, 6.842, 13.043], [1.487, 4.362, 10.263], [3.283, 10.09, 11.779], [9.238, 1.129, 10.859], [5.759, 1.071, 5.953], [3.595, 9.379, 7.55], [1.706, 9.148, 9.84], [4.55, 2.779, 10.628], [9.48, 6.137, 7.173], [1.358, 4.603, 11.841], [8.721, 3.647, 7.523], [3.735, 7.748, 5.541], [9.604, 9.311, 9.743], [0.486, 8.895, 5.916], [5.534, 7.574, 16.46], [9.359, 6.186, 11.667], [1.92, 6.02, 6.721], [4.563, 8.34, 8.354], [7.011, 2.306, 11.183], [1.916, 9.595, 5.471], [2.908, 4.459, 9.479], [0.292, 7.362, 5.347], [2.937, 8.85, 10.817], [5.579, 2.551, 11.862], [8.717, 0.44, 6.048], [3.476, 9.358, 5.922], [0.119, 4.393, 5.764], [10.071, 3.192, 6.758], [8.546, 2.426, 11.557], [9.642, 1.796, 6.046], [0.574, 0.648, 8.546], [4.089, 7.712, 14.129], [0.851, 0.082, 12.82], [5.23, 1.35, 12.827], [8.234, 5.179, 7.66], [8.15, 9.473, 11.988], [5.866, 0.78, 7.549], [6.472, 5.849, 21.747], [6.363, 5.73, 19.632], [4.723, 6.963, 21.456], [4.967, 6.898, 18.483], [6.47, 4.476, 23.22], [4.501, 4.01, 19.271], [1.224, 3.186, 22.848], [0.577, 3.267, 16.712], [2.973, 4.477, 23.218], [6.241, 8.465, 18.936], [8.223, 8.436, 22.843], [8.023, 1.587, 18.594], [1.225, 9.691, 21.261], [5.109, 0.053, 17.227], [8.253, 5.067, 19.046], [6.524, 0.567, 19.655], [2.971, 5.849, 21.745], [2.972, 9.726, 23.219], [9.973, 0.603, 21.743], [9.972, 4.479, 23.22], [2.973, 2.036, 23.274], [6.473, 7.286, 23.272], [1.087, 10.308, 19.122], [1.224, 4.44, 21.264], [6.565, 9.397, 16.357], [10.064, 5.53, 19.66], [3.513, 5.826, 19.532], [0.072, 1.026, 15.285], [2.781, 3.278, 18.977], [8.221, 4.441, 21.265], [8.223, 3.185, 22.847], [3.221, 6.558, 16.435], [9.973, 2.038, 23.272], [2.972, 7.285, 23.27], [4.723, 1.714, 21.457], [9.973, 7.288, 23.271], [0.021, 8.528, 19.038], [9.306, 5.379, 14.726], [8.027, 4.943, 16.956], [8.221, 9.69, 21.259], [1.533, 9.943, 17.17], [8.095, 10.088, 17.62], [2.76, 10.16, 14.539], [3.574, 8.342, 18.651], [8.222, 6.965, 21.456], [3.108, 2.434, 15.868], [8.433, 7.1, 18.179], [1.535, 1.433, 16.562], [4.968, 4.921, 17.522], [3.01, 0.364, 19.655], [4.588, 1.195, 14.67], [6.472, 0.6, 21.747], [9.582, 0.372, 19.609], [0.905, 1.665, 18.467], [9.972, 9.729, 23.213], [1.224, 8.436, 22.844], [4.722, 9.687, 21.262], [1.224, 1.717, 21.456], [8.51, 8.914, 19.196], [0.794, 3.802, 18.85], [4.724, 4.438, 21.262], [6.473, 2.036, 23.273], [6.473, 9.727, 23.218], [4.723, 8.433, 22.846], [5.982, 10.251, 14.788], [8.222, 1.716, 21.456], [2.972, 0.6, 21.748], [9.018, 6.76, 16.214], [1.222, 6.966, 21.455], [4.765, 9.993, 19.076], [9.972, 5.851, 21.748], [4.724, 3.185, 22.845], [0.623, 9.394, 14.871], [6.419, 3.084, 18.663], [6.744, 6.368, 12.986], [5.106, 5.437, 14.838], [0.293, 5.249, 9.6], [0.8, 3.846, 14.215], [6.417, 3.704, 16.667], [2.211, 4.495, 15.813], [2.776, 1.792, 13.179], [9.214, 3.218, 18.955], [7.966, 2.224, 16.695], [10.348, 7.726, 13.644], [8.002, 8.168, 15.289], [0.852, 2.442, 12.602], [8.257, 7.762, 13.045], [0.219, 5.752, 13.288], [2.123, 6.099, 13.994], [9.482, 2.999, 15.248], [1.64, 7.373, 17.901], [4.212, 5.796, 12.36], [1.284, 5.325, 17.663]]}, "run_times": ["melt and quench of 2 cells with the learned potential PET-MAD, 64 runs (165 atoms): 2,137 to 4,841 s each on 4 vCPUs (AMD EPYC, Intel Xeon).", "r²SCAN relaxation, 127 runs (165 atoms): 140 to 736 s each on 16 vCPUs (AMD EPYC, Intel Xeon).", "HSE06 single point, 4 runs (165 atoms): 404 to 910 s each on 16 vCPUs (AMD EPYC, Intel Xeon)."]}